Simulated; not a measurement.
{"formula": "Ba2SmMoO6", "space_group": "P-1", "property": "band gap", "method": {"name": "HSE06, without phonons or spin–orbit coupling", "program": "our DFT code", "known_error": "In our one test on a magnet of a 4d or 5d metal HSE06's gap was about 2 eV wider than the measured one, and in 44 magnetic insulators of 3d metals it missed by 0.7 eV on average."}, "notes": ["Whether the gap is direct is judged in the zone of the magnetic cell, which is twice as large as the crystal's primitive cell and folds its bands.", "Real 4f levels can lie within the gap, and absorb light below it.", "An atomic sphere holds only a third to three quarters of a 4d or 5d ion's spin.", "The remaining notes are on the crystal's structure and ground state.", "Sm is calculated as trivalent, with its 4f electrons held in the core, so their moment and levels are left out. Its PAW file is pslibrary's, regenerated with an added f projector that was set by agreement with VASP.", "Sm's empty 4f level may really lie below the conduction band, and narrow the gap.", "The gap in r²SCAN+U may be too narrow, but a U on Mo or W can also open a gap in a crystal that is really a metal.", "r²SCAN+U can choose the wrong magnetic order, or give one to a crystal that really has none.", "A U can give moments to a compound with one d electron that really has none, as it does the metal SrVO₃, and VO₂, whose ions really pair.", "With a U, an order of the d orbitals can distort a crystal far more than it really does."], "caution": "Some of these results are doubtful; see the notes after them.", "structure": {"cell": {"a": 5.965, "b": 5.979, "c": 6.001, "alpha": 119.13, "beta": 119.22, "gamma": 91.1}, "sites": [["Ba", "2i", 0.2486, 0.746, 0.496], ["Sm", "1a", 0, 0, 0], ["Mo", "1e", 0.5, 0.5, 0], ["O", "2i", 0.23, 0.6976, 0.0008], ["O", "2i", 0.2737, 0.2768, 0.5314], ["O", "2i", 0.3019, 0.2303, 0.9835]], "relaxed_in": "r²SCAN+U (U = 2.7 eV on Mo)", "starting_structure": "a measured one from the Crystallography Open Database"}, "values": {"band_gap_eV": 1.24, "gap_type": "indirect", "least_direct_gap_eV": 1.28, "sizes_of_the_largest_moments_within_atomic_spheres_μB": {"Mo": 0.5}}, "ground_state": {"method": "r²SCAN+U", "program": "our DFT code", "energy_above_hull_meV_per_atom": 0, "band_gap_eV": 0.94, "magnetic_order_without_4f_moments": "antiferromagnetic"}, "notes_on_the_results": {"notes": ["HSE06 can hold up moments and open a false gap in a compound of a 4d or 5d metal that is really a metal, as many ruthenates and molybdates are.", "The remaining notes are on the crystal's structure and ground state.", "The crystal's relaxation began in space group Fm-3m with 10 atoms in the primitive cell, and didn't keep that symmetry."]}, "run_times": {"this_property": ["Our DFT code, HSE06 single point with band energies, 2 runs (20 atoms, 24 k-points, bands at 7 k-points, spin-polarised): 8.5 to 12 min each on 16 vCPUs (AMD EPYC).", "Our DFT code, PBEsol+U single point, 2 runs (20 atoms, 8 k-points, spin-polarised): 13 to 20 s each on 4 vCPUs (AMD EPYC).", "Our DFT code, PBEsol+U search for the lowest filling of the orbitals (20 atoms, 8 k-points, spin-polarised, light settings): 1.8 min on 4 vCPUs (AMD EPYC).", "Together these used 5.6 vCPU-hours."]}}